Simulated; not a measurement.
{"formula": "YbOsO3", "space_group": "Cmcm", "property": "orbital make-up of the electronic states", "method": {"name": "r²SCAN, with Löwdin's projections of the states", "program": "our DFT code", "known_error": "In our tests on 61 crystals, our DFT code and VASP agreed within 0.05 eV on a centre and 1 point on a share nine times in ten, but another choice of orbitals often changes a share by 10 to 60% of itself, and typically moves a centre by 0.1 eV, or by 0.3 for an early metal's d and 0.7 for a metal's p."}, "notes": ["Our DFT code projects the states on free atoms' orbitals, made orthogonal by Löwdin's method, and our own script averages over energy, so counts and shares are approximate.", "A shell's centre is the mean energy of the middle 80% of its filled states, over all its element's atoms, and its marks are the means around their 10% and 90% points. Its count includes its share of the bonds, so a formally empty shell has one too.", "What a shell has below the lowest energy that is counted, as in the 2s bands of N, O and F, is left out, so its count can be short.", "Energies are from the Fermi level, and states are counted down to −12 eV. A shell may have gaps between its marks, so its centre is a mean and needn't be a level. Weight in a distant band can pull a mark far out, and the centre too.", "Densities of states are of both spins, and are converged to about 5%, except beside narrow peaks and in dips. Those at the Fermi level are averaged over about 0.1 eV, so beside a steep edge they take in its tail.", "The rest of the states lies in shells that aren't named, such as most elements' outer s, or in no orbital, as between the atoms. Most metals' empty p shells aren't projected on, so their neighbours' counts and shares take in part of that weight.", "The d shell of Yb is wide enough to take in part of the neighbours' states, so its weight in the filled states and at the Fermi level can be too high.", "These states are calculated without spin–orbit coupling, which would split Os 5d and Yb 4f.", "The remaining notes are on the crystal's structure and ground state.", "r²SCAN binds trivalent Yb too weakly, by about 0.6 eV for each Yb atom beyond its usual error, and divalent YbCl₂ by 0.4, in our tests against measurement. It also puts Yb's filled 4f levels too high, which narrows the gap of a compound of divalent Yb or closes it.", "The magnetic orders were compared without spin–orbit coupling, which is strong on Os, and can change which is lowest.", "r²SCAN can give a metal moments that are too large, or that the real one lacks, and can choose the wrong order."], "caution": "The crystal's structure or ground state is in some doubt; see the notes after the results.", "structure": {"cell": {"a": 3.242, "b": 9.586, "c": 7.248}, "sites": [["Yb", "4c", 0, 0.2428, 0.25], ["Os", "4a", 0, 0, 0], ["O", "4c", 0, 0.9139, 0.25], ["O", "8f", 0, 0.3705, 0.5514]], "relaxed_in": "r²SCAN", "starting_structure": "a calculated one from the Alexandria database"}, "values": {"filled_shells": {"Yb 5d": {"electrons_per_atom": 1.1, "centre_eV": -5.63, "lower_mark_eV": -7.9, "upper_mark_eV": -1.9}, "Yb 4f": {"electrons_per_atom": 13.4, "centre_eV": -1.14, "lower_mark_eV": -1.8, "upper_mark_eV": -0.6}, "Os 5d": {"electrons_per_atom": 5.9, "centre_eV": -3.49, "lower_mark_eV": -7.7, "upper_mark_eV": -0.6}, "O 2p": {"electrons_per_atom": 4.9, "centre_eV": -5.54, "lower_mark_eV": -7.7, "upper_mark_eV": -2.9}}, "states_at_the_fermi_level_per_eV_per_atom": 1.01, "mean_states_per_eV_per_atom_in_ranges_from_the_fermi_level": {"−1.5 to 0 eV": 2.03, "−0.3 to 0 eV": 0.47, "0 to 0.3 eV": 0.59, "0 to 1.5 eV": 0.27}, "shares_at_the_fermi_level_percent": {"Yb 4f": 75, "Os 5d": 17, "O 2p": 6, "the rest": 1}, "states_at_the_fermi_level_per_eV_per_atom_of_its_element": {"Yb 5d": 0.024, "Yb 4f": 3.77, "Os 5d": 0.88, "O 2p": 0.1}}, "ground_state": {"method": "r²SCAN", "program": "our DFT code", "energy_above_hull_meV_per_atom": 171, "magnetic_order": "ferrimagnetic", "kind_of_order_is_decided_in_this_method": false}, "notes_on_the_results": {"notes": ["Within 1.5 eV of the Fermi level the density of states, per eV and atom and averaged over about 0.1 eV, is highest (5.82) at −1.25 eV. It stays above half of that from −1.43 to −1.07 eV. Within 1.5 eV of the Fermi level it is lowest (0.000) at the upper end of that range.", "The remaining notes are on the crystal's structure and ground state.", "The magnetic order is undecided, since the lowest states are too close to rank with confidence.", "With an open 4f shell on Yb, the crystal may really have a gap: in our tests r²SCAN left none in NaYbS₂, to which HSE06 gave 2.2 eV."]}, "run_times": {"this_property": ["Our DFT code, r²SCAN single point with density of states, 2 runs (10 atoms, 3,969-point k-mesh for the density of states, spin-polarised): 4.7 min (720 k-points) and 5.3 min (2,312 k-points) on 16 vCPUs."]}}